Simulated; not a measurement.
{"material": "amorphous Al₅₀La₅₀ oxynitride with 49% N", "family": "amorphous high-κ oxides", "design": {"base": "Al", "second": "La", "second_percent": 50, "third": null, "third_percent": 0, "fourth": null, "fourth_percent": 0, "nitrogen": 49}, "nominal_atomic_percent": {"Al": 22.68, "La": 22.68, "N": 26.78, "O": 27.87}, "method": "One cell of this glass, which learned potentials quenched from the melt and DFT then relaxed. One cell's values scatter about the glass's. Springs kept the hot anions from pairing. So fast a quench leaves more disorder than a real glass has, and the composition may really crystallise or unmix. VASP then calculated the cells in r²SCAN+rVV10 at one k-point, without spin. A cell counts as relaxed if no force is over 0.15 eV/Å. A learned potential proposes how the ions follow a strain or a field, and directions in which it slides are pinned. That can leave one cell's modulus a fifth too high. The moduli are Voigt's averages, an upper bound. Neighbours are counted within 1.32 times the cation's usual distance to its three nearest anions, and their means are over the cations. The mean bond length averages each kind of bond's median. The formation energy is from the elements' crystals and molecules, whose runs had their own cutoff and k-meshes, with no correction. The electrons' responses are plain r²SCAN's. The spectrum is of independent electrons on a finer mesh, with the empty bands raised by HSE06's shift. Tauc's line is fitted where α is 30,000 to 200,000 per cm, and no gap is given where it ends well below the cells' lowest transitions. The index is at 633 nm, from ε∞ in a finite field, with that spectrum's dispersion.", "check_against_measurements": {"summary": "Against measurements on dense films and bulk glasses of oxides and oxynitrides, this method's mean error, and its root-mean-square error in a change, were: density 1% low and 5% (45 cases); Young's modulus 18% low and 21% (29 cases); index 1% high and 3% (34 cases); dielectric constant κ 3% low and 37% (76 cases); Tauc gap 13% low and 23% (31 cases, and 1 with no value). Over amorphous materials of all sorts, they were 1% high and 2% for 50 bond lengths, and 1% high and 13% for 53 coordination numbers. No formation energy or thermal conductivity was compared.", "properties": {"density": {"bar": "met", "least_change_taken_as_resolved": "12%"}, "Young's modulus": {"bar": "missed, with an error in a change of 21% (23% among films), against a bar of 11% and 64% for predicting no change", "least_change_taken_as_resolved": "26%"}, "refractive index": {"bar": "missed, with an error in a change of 4.1% among films, against a bar of 3.5% and 19% for predicting no change", "least_change_taken_as_resolved": "7%"}, "dielectric constant κ": {"bar": "missed, with an error in a change of 37% (45% among films), against a bar of 15% and 90% for predicting no change", "least_change_taken_as_resolved": "57%"}, "Tauc gap": {"bar": "missed, with an error in a change of 23%, against a bar of 9% and 39% for predicting no change", "least_change_taken_as_resolved": "26%"}, "mean bond length": {"bar": "missed, with an error in a change of 2.7% among films, against a bar of 2% and 22% for predicting no change", "least_change_taken_as_resolved": "4%"}, "mean coordination number": {"bar": "missed, with an error in a change of 13% (15% among films), against a bar of 10% and 69% for predicting no change", "least_change_taken_as_resolved": "17%"}}}, "known_limit": "In the comparison with measurements, five of nine films with much La or Zr had a calculated κ of 1.6 to 1.8 times the measured one, though two of LaLuO₃ had a third too little. So a rise in κ that comes from adding either may not be real.", "atoms_in_the_cell": {"Al": 22, "La": 22, "N": 26, "O": 27}, "density_g_per_cm3": 5.246, "youngs_modulus_gpa": 100.206, "mean_coordination": 5.273, "mean_bond_length_angstrom": 2.28, "formation_energy_ev_per_atom": -2.428, "static_dielectric_constant": 22.35, "refractive_index": 2.249, "tauc_gap_ev": 3.429, "bulk_modulus_gpa": 100.991, "shear_modulus_gpa": 37.541, "electronic_dielectric_constant": 4.791, "hse06_gap_between_levels_at_gamma_ev": 3.171, "failures": [], "structure_from_the_learned_potential": {"cubic_cell_side_angstrom": 11.236, "positions_angstrom": {"Al": [[9.878, 9.539, 10.29], [6.465, 2.163, 7.985], [5.428, 3.817, 2.64], [3.405, 2.438, 4.527], [1.432, 10.979, 6.023], [10.947, 6.994, 9.406], [2.051, 2.482, 9.822], [0.009, 3.935, 10.474], [6.757, 9.025, 5.141], [2.314, 8.177, 7.043], [5.809, 9.264, 0.248], [9.825, 11.19, 1.668], [3.996, 7.972, 9.372], [2.867, 2.913, 1.468], [8.152, 8.543, 2.185], [4.058, 11.173, 6.338], [10.71, 7.149, 1.501], [1.624, 0.504, 3.35], [10.914, 6.489, 6.787], [0.479, 8.345, 4.255], [4.267, 2.995, 7.291], [1.796, 10.295, 8.932]], "La": [[8.565, 6.342, 4.583], [5.104, 4.105, 10.499], [7.768, 1.622, 0.195], [9.833, 0.021, 4.582], [0.696, 2.722, 6.183], [6.822, 10.438, 7.698], [2.094, 5.855, 0.668], [10.311, 1.012, 8.969], [7.578, 7.536, 9.529], [5.38, 6.73, 2.325], [8.493, 5.004, 1.003], [4.944, 0.405, 2.294], [5.343, 5.89, 6.065], [2.248, 5.532, 4.327], [7.892, 3.049, 4.45], [8.452, 4.358, 8.276], [3.485, 9.041, 4.092], [10.215, 9.245, 7.223], [4.437, 0.506, 9.957], [10.965, 2.868, 2.269], [2.322, 5.359, 8.213], [1.488, 9.767, 0.88]], "N": [[3.888, 4.572, 1.782], [10.387, 7.879, 11.013], [9.552, 3.279, 10.797], [4.09, 6.764, 4.131], [0.288, 0.387, 2.017], [3.747, 7.193, 7.655], [4.029, 1.74, 0.639], [6.007, 3.854, 7.443], [3.297, 3.771, 5.849], [2.074, 2.488, 3.168], [1.526, 3.351, 0.196], [0.791, 7.538, 7.935], [5.231, 10.013, 5.462], [11.165, 0.525, 6.78], [5.0, 1.142, 7.404], [10.412, 7.567, 5.331], [6.464, 5.003, 3.664], [0.953, 7.8, 2.455], [5.553, 8.942, 9.677], [9.57, 6.447, 8.205], [3.443, 3.264, 8.944], [8.598, 9.563, 8.916], [0.783, 10.192, 4.479], [0.069, 10.159, 9.38], [2.554, 10.062, 7.201], [2.777, 0.808, 5.223]], "O": [[2.095, 0.724, 9.59], [6.252, 2.112, 9.759], [4.637, 8.957, 1.573], [5.042, 2.401, 3.699], [9.243, 9.812, 2.558], [9.405, 11.011, 11.218], [6.183, 10.99, 0.436], [11.023, 5.382, 1.275], [8.077, 1.492, 7.787], [0.624, 5.547, 9.945], [0.51, 3.005, 8.898], [7.014, 8.353, 3.519], [10.402, 2.261, 4.568], [7.207, 8.242, 0.72], [8.133, 10.05, 5.767], [8.703, 4.468, 5.992], [6.599, 3.347, 1.33], [1.898, 7.773, 5.313], [0.679, 5.104, 6.312], [2.787, 9.251, 10.017], [2.857, 10.754, 2.515], [6.962, 7.569, 6.168], [9.115, 7.069, 2.292], [3.693, 6.419, 10.327], [7.175, 5.312, 10.193], [9.156, 4.215, 3.053], [8.809, 1.27, 2.371]]}}, "structure_relaxed_by_dft": {"cubic_cell_side_angstrom": 11.206, "positions_angstrom": {"Al": [[9.769, 9.456, 10.275], [6.425, 2.18, 7.98], [5.4, 3.81, 2.628], [3.397, 2.427, 4.501], [1.439, 10.982, 6.009], [10.963, 7.011, 9.417], [2.01, 2.509, 9.784], [0.013, 4.028, 10.531], [6.751, 8.939, 5.214], [2.345, 8.178, 7.038], [5.9, 9.218, 0.225], [9.707, 11.165, 1.671], [3.984, 7.993, 9.381], [2.853, 2.897, 1.467], [8.13, 8.476, 2.237], [4.058, 11.123, 6.325], [10.736, 7.102, 1.516], [1.6, 0.492, 3.332], [10.907, 6.497, 6.801], [0.492, 8.323, 4.268], [4.239, 2.979, 7.269], [1.754, 10.282, 8.908]], "La": [[8.609, 6.255, 4.566], [5.072, 4.121, 10.454], [7.711, 1.673, 0.197], [9.8, 0.003, 4.571], [0.634, 2.769, 6.136], [6.829, 10.473, 7.731], [2.148, 5.888, 0.69], [10.338, 1.04, 9.012], [7.283, 7.391, 8.916], [5.386, 6.698, 2.232], [8.441, 5.109, 0.922], [4.916, 0.37, 2.272], [5.334, 5.74, 5.907], [2.186, 5.552, 4.256], [7.884, 2.994, 4.347], [8.537, 4.271, 8.287], [3.497, 9.008, 4.042], [10.215, 9.25, 7.217], [4.398, 0.474, 9.95], [10.921, 2.851, 2.228], [2.332, 5.36, 8.157], [1.359, 9.753, 0.816]], "N": [[3.873, 4.541, 1.767], [10.538, 7.924, 11.05], [9.515, 3.319, 10.782], [4.061, 6.738, 4.036], [0.206, 0.391, 2.029], [3.762, 7.182, 7.675], [4.027, 1.717, 0.662], [5.974, 3.861, 7.433], [3.302, 3.773, 5.818], [2.055, 2.473, 3.16], [1.527, 3.337, 0.202], [0.817, 7.551, 7.927], [5.231, 9.94, 5.493], [11.141, 0.551, 6.779], [4.978, 1.147, 7.387], [10.395, 7.548, 5.338], [6.434, 4.983, 3.689], [0.994, 7.691, 2.516], [5.532, 8.991, 9.633], [9.605, 6.38, 8.218], [3.414, 3.262, 8.913], [8.549, 9.388, 8.879], [0.777, 10.174, 4.479], [0.029, 10.133, 9.397], [2.541, 10.061, 7.201], [2.798, 0.79, 5.185]], "O": [[2.02, 0.745, 9.58], [6.193, 2.107, 9.741], [4.706, 8.936, 1.572], [5.034, 2.383, 3.665], [9.157, 9.8, 2.591], [9.307, 10.952, 11.192], [6.198, 10.963, 0.417], [10.986, 5.339, 1.17], [8.047, 1.482, 7.885], [0.703, 5.58, 9.927], [0.475, 3.072, 8.889], [7.04, 8.223, 3.613], [10.366, 2.235, 4.518], [7.22, 8.154, 0.767], [8.109, 10.0, 5.8], [8.75, 4.34, 5.983], [6.575, 3.462, 1.288], [1.921, 7.774, 5.319], [0.695, 5.125, 6.291], [2.763, 9.261, 9.999], [2.789, 10.699, 2.454], [6.948, 7.505, 6.316], [9.159, 7.048, 2.323], [3.789, 6.458, 10.386], [7.156, 5.337, 10.082], [9.144, 4.256, 3.021], [8.701, 1.28, 2.381]]}}, "run_times": ["melt and quench on the learned potential PET-MAD-S 1.6 (with VASP's single points, to correct its pressure), 6 runs (97 atoms): 6,825 to 7,564 s each on 4 vCPUs (AMD EPYC).", "r²SCAN+rVV10 relaxation in VASP, 6 runs (97 atoms): 660 to 1,174 s each on 16 vCPUs (AMD EPYC).", "r²SCAN response to a field in VASP, 4 runs (97 atoms): 1,922 to 3,266 s each on 16 vCPUs (AMD EPYC).", "r²SCAN+rVV10 force constants in VASP, 4 runs (97 atoms): 885 to 1,158 s each on 16 vCPUs (AMD EPYC).", "r²SCAN+rVV10 elastic constants in VASP, 6 runs (97 atoms): 1,541 to 1,869 s each on 16 vCPUs (AMD EPYC).", "HSE06 levels in VASP, 4 runs (97 atoms): 228 to 655 s each on 16 vCPUs (AMD EPYC).", "r²SCAN optical spectrum in VASP, 4 runs (97 atoms): 795 to 1,279 s each on 16 vCPUs (AMD EPYC)."]}